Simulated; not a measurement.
{"conductor": "Ir (fcc)", "grain_boundary": "asymmetric 61.9° boundary (1 -5 5)/(-7 -1 1) (Σ17)", "series": ["Asymmetric high-angle grain boundaries in Ir (fcc)", "The asymmetric 61.9° boundary (1 -5 5)/(-7 -1 1) (Σ17) in cubic conductors"], "method_of_the_energies": "Plane-wave PAW DFT in our DFT code, at 0 K, without vibrations or spin–orbit coupling. The periodic cell has 168 atoms, and two boundaries about 15 Å apart, which an inversion makes alike. r²SCAN relaxed its atoms (to 0.015 eV/Å, on a coarser mesh, and without the program's test for saddles) and its third vector. The energies are single points on a mesh of 26 k-points in the whole zone, in a single layer along the normal, with a Gaussian smearing of 0.15 eV extrapolated to none, and with the search for lower electronic states on. Those in PBEsol and RPBE are on r²SCAN's structures, scaled evenly to each method's own bulk volume. The plane waves fade out smoothly around 570 eV in r²SCAN, 450 eV in PBEsol and 450 eV in RPBE. The boundary's energy is the excess over the perfect crystal, on the same k-points in the plane, so that much of their error cancels.", "method_of_the_resistance": "Landauer transmission at zero bias between two semi-infinite perfect crystals, from plane-wave PAW DFT in our DFT code, in r²SCAN, PBEsol, LAK (the meta-GGA of Lebeda, Aschebrock and Kümmel) and PBEsol+SOC (with spin–orbit coupling), all on one structure. The junction's potential comes from a slab of 255 atoms, with about 15 Å or more of each crystal, k-points that span 38 Å or more, a Gaussian smearing of 0.1 eV and no search for lower electronic states. Each crystal's potential comes from a bulk run of its own. The plane waves fade out smoothly around 570 eV in r²SCAN, 330 eV in PBEsol, 570 eV in LAK and 330 eV in PBEsol+SOC. The conductance per area, G, is averaged over the electrons' energies at 300 K, with the atoms at rest, and is summed over 62 inequivalent k-points in r²SCAN, on a fixed mesh of 12×10. With G₁ and G₂ the perfect crystals' ballistic conductances, the specific resistance is 1/G − (1/G₁ + 1/G₂)/2, a formula that takes the arriving electrons' directions to be randomised. 1 fΩ m² is 10⁻¹⁵ Ω m². The junction is one boundary of the periodic cell, cut midway to the next on each side, and not relaxed again. The program's second, refined self-consistent run was left out.", "structure_found_by": "Learned potentials only proposed the structures. 2 independent searches, and one more from their best, made 3,096 trials on the learned NEP89 and PET-MAD-XS, many with annealing, that varied the grains' slide and the boundary's number of atoms. The learned PET-MAD ranked the best. r²SCAN relaxed 5 candidates, and this is the lowest that ended soundly, as the relaxation's mesh ranked them. No larger repeat was tried, and the search kept the boundary to a layer about 10 Å thick.", "tests": "These tests began from our usual meshes, which have a single layer of k-points along the normal. We tested one randomly drawn high-angle boundary in each of nine conductors, in r²SCAN. Grains about 1.7 times as thick changed the energy by at most 3%. Outside MoSi2, they changed the resistance by 4% in Cu and by under 2% in the rest. In six, 18 Å of each crystal in place of 11, and a finer sum over k-points, each changed the resistance by under 1%. MoSi2's changed by 7% with a longer slab and by 2% with a finer sum. Searches twice as long, from other seeds, changed the energy by at most 1.9% for eight boundaries in elemental metals and eight in compounds, but two of their resistances by 5 and 9%. For one boundary each in CoAl, RhAl, IrAl, NiSi and NiSi2, 22 Å of each crystal in place of 15 changed the resistance by at most 0.4%, though a crystal's potential had strayed by up to 0.5 eV. On 15 ordered grain boundaries in 11 conductors, 25 Å of each crystal in the slab changed the resistance by at most 0.5%. As a second code, SIESTA with TBtrans repeated 21 of our smaller general boundaries and faults in PBEsol, on the same structures and by the same formula. Of those, 9 had guests, and all were drawn at random. Our DFT code's whole resistance differed from SIESTA's by a median 0.9%, and by at most 19%.", "lab_check": "This method missed its lab check. As a share of what measured polycrystals show for each boundary crossed, which is itself uncertain by up to twofold, the median resistance of three to five clean general boundaries was about 110% in Al, 30% in Cu and 30% in Ni. Against less certain measurements it was about 110% in Ag, 50% in Au and 90% in Mo. In Zn the search gave too few boundaries to compare. Earlier studies by this method missed too, as real boundaries in bulk metals resisted more than the calculated ones. These energies haven't been compared with measurements.", "geometry": {"chosen": "At random, from the boundaries with unlike planes on the two sides that fit a small periodic cell, are turned by over 15° and lie over 10° from a symmetric one, leaving out those near Σ3 to Σ11. It stands for a general boundary, but isn't a draw from a real film's.", "lower grain": {"plane": "(1 -5 5)", "along_x": "[0 -1 -1]"}, "upper grain": {"plane": "(-7 -1 1)", "along_x": "[0 -1 -1]"}, "disorientation_deg": 61.9, "that_smallest_equivalent_rotation's_axis_from_the_boundary's_normal_deg": 37, "sigma": 17, "largest_strain_of_either_grain_in_the_plane_percent": 0.0, "r²SCAN_lattice_constants_A": [3.845, 3.845, 3.845]}, "energy_J_m2": {"r²SCAN": 1.28, "PBEsol": 1.37, "RPBE": 1.16}, "resistance": {"r²SCAN": {"specific_resistance_fOhm_m2": 0.484, "conductance_per_fOhm_m2": 1.024, "perfect_crystal's_ballistic_conductance_per_fOhm_m2": {"lower grain": 2.01, "upper grain": 2.04}, "percent_of_channels_reflected": {"lower grain": 49.2, "upper grain": 49.9}, "percent_that_must_reflect_for_want_of_a_channel_at_the_same_wavevector_of_this_cell": {"lower grain": 2.0, "upper grain": 4.0}, "change_in_the_resistance_on_every_other_k_point_percent": 1.4}, "PBEsol": {"specific_resistance_fOhm_m2": 0.475, "conductance_per_fOhm_m2": 1.038, "perfect_crystal's_ballistic_conductance_per_fOhm_m2": {"lower grain": 2.03, "upper grain": 2.06}, "percent_of_channels_reflected": {"lower grain": 49.0, "upper grain": 49.6}, "percent_that_must_reflect_for_want_of_a_channel_at_the_same_wavevector_of_this_cell": {"lower grain": 2.0, "upper grain": 4.0}, "change_in_the_resistance_on_every_other_k_point_percent": 1.3}, "LAK": {"specific_resistance_fOhm_m2": 0.508, "conductance_per_fOhm_m2": 0.99, "perfect_crystal's_ballistic_conductance_per_fOhm_m2": {"lower grain": 1.97, "upper grain": 2.01}, "percent_of_channels_reflected": {"lower grain": 49.8, "upper grain": 50.7}, "percent_that_must_reflect_for_want_of_a_channel_at_the_same_wavevector_of_this_cell": {"lower grain": 3.0, "upper grain": 4.0}, "change_in_the_resistance_on_every_other_k_point_percent": 1.6}, "PBEsol+SOC": {"specific_resistance_fOhm_m2": 0.519, "conductance_per_fOhm_m2": 0.962, "perfect_crystal's_ballistic_conductance_per_fOhm_m2": 1.92, "percent_of_channels_reflected": 49.9, "percent_that_must_reflect_for_want_of_a_channel_at_the_same_wavevector_of_this_cell": 4.0, "change_in_the_resistance_on_every_other_k_point_percent": -0.4}}, "its_range_across_methods_as_percent_of_their_mean": 8.8, "resistivity_that_one_such_boundary_across_a_line_every_10_nm_would_add_uOhm_cm": {"r²SCAN": 4.84, "PBEsol": 4.75, "LAK": 5.08, "PBEsol+SOC": 5.19}, "resistance_over_that_of_a_wall_that_scatters_every_electron_at_random": {"r²SCAN": 0.98, "PBEsol": 0.97, "LAK": 1.0, "PBEsol+SOC": 1.0}, "copper_by_the_same_methods": {"of": "the same boundary", "specific_resistance_fOhm_m2": {"r²SCAN": 0.145, "PBEsol": 0.145, "LAK": 0.148}, "this_one's_over_that": {"r²SCAN": 3.3, "PBEsol": 3.3, "LAK": 3.4}}, "another_form_of_this_boundary": {"about": "In r²SCAN, the next form, as the relaxation's mesh ranked them.", "energy_J_m2": 1.5, "specific_resistance_fOhm_m2": 0.505}, "the_boundary": {"about": "In r²SCAN, against the perfect crystal with as many atoms. An atom is disturbed if its dozen or so nearest neighbours lie, as a root mean square, over 0.27 Å from their places on either side.", "repeat's_area_A2": 79.2, "excess_volume_A3_per_A2": 0.22, "disturbed_atoms_per_nm2": 26.5, "thickness_of_their_layer_A": 3.7, "change_in_pairs_within_3.28_A_per_nm2": {"Ir–Ir": -11.4}, "shortest_distances_A": {"Ir–Ir": {"here": 2.56, "in_the_bulk": 2.72}}, "roomiest_hole's_distance_to_its_atoms_A": {"here": 2.19, "in_the_bulk": 1.92}}, "structure": {"repeat_in_the_plane_A": [[8.1564, 0.0, 0.0], [1.3594, 9.7081, 0.0]], "lower_crystal": {"fills_the_heights_below_A": -0.269, "vectors_A": [[-2.7188, 0.0, 0.0], [-1.3594, -9.7081, 0.0], [0.0, 3.8071, 0.5384]], "atoms_A": [["Ir", 3.399, 4.854, 0.0]]}, "atoms_between_A": [["Ir", 3.398, 4.854, 0.0], ["Ir", 0.68, 4.854, 0.0], ["Ir", 6.117, 4.854, 0.0], ["Ir", 8.836, 8.661, 0.544], ["Ir", 6.118, 8.661, 0.544], ["Ir", 3.399, 8.661, 0.544], ["Ir", 4.758, 2.752, 1.089], ["Ir", 7.477, 2.752, 1.089], ["Ir", 2.04, 2.752, 1.089], ["Ir", 7.478, 6.566, 1.617], ["Ir", 4.759, 6.566, 1.617], ["Ir", 2.04, 6.566, 1.617], ["Ir", 3.398, 0.664, 2.15], ["Ir", 6.116, 0.664, 2.15], ["Ir", 0.679, 0.664, 2.15], ["Ir", 3.398, 4.469, 2.682], ["Ir", 0.679, 4.469, 2.682], ["Ir", 6.117, 4.469, 2.682], ["Ir", 6.116, 8.287, 3.228], ["Ir", 3.397, 8.287, 3.228], ["Ir", 8.834, 8.287, 3.228], ["Ir", 2.036, 2.388, 3.772], ["Ir", 7.474, 2.388, 3.772], ["Ir", 4.755, 2.388, 3.772], ["Ir", 4.756, 6.172, 4.292], ["Ir", 7.475, 6.172, 4.292], ["Ir", 2.037, 6.172, 4.292], ["Ir", 0.68, 0.315, 4.843], ["Ir", 3.399, 0.315, 4.843], ["Ir", 6.117, 0.315, 4.843], ["Ir", 6.117, 4.087, 5.404], ["Ir", 3.398, 4.087, 5.404], ["Ir", 0.679, 4.087, 5.404], ["Ir", 6.116, 7.875, 5.877], ["Ir", 8.835, 7.875, 5.877], ["Ir", 3.397, 7.875, 5.877], ["Ir", 2.038, 2.02, 6.519], ["Ir", 7.475, 2.02, 6.519], ["Ir", 4.757, 2.02, 6.519], ["Ir", 2.037, 5.845, 6.974], ["Ir", 7.475, 5.845, 6.974], ["Ir", 4.756, 5.845, 6.974], ["Ir", 2.036, 9.561, 7.421], ["Ir", 4.755, 9.561, 7.421], ["Ir", 7.474, 9.561, 7.421], ["Ir", 3.396, 3.812, 8.072], ["Ir", 6.115, 3.812, 8.072], ["Ir", 0.678, 3.812, 8.072], ["Ir", 6.114, 7.367, 8.732], ["Ir", 3.395, 7.367, 8.732], ["Ir", 8.833, 7.368, 8.732], ["Ir", 2.035, 0.254, 9.554], ["Ir", 4.754, 0.254, 9.554], ["Ir", 7.473, 0.254, 9.554], ["Ir", 7.476, 2.78, 10.016], ["Ir", 4.758, 2.78, 10.016], ["Ir", 2.039, 2.78, 10.017], ["Ir", 7.472, 5.509, 10.22], ["Ir", 2.034, 5.509, 10.221], ["Ir", 4.753, 5.509, 10.223], ["Ir", 2.036, 8.168, 10.98], ["Ir", 7.474, 8.168, 10.98], ["Ir", 4.755, 8.169, 10.98], ["Ir", 3.395, 1.149, 11.652], ["Ir", 6.114, 1.149, 11.652], ["Ir", 0.677, 1.149, 11.652], ["Ir", 3.397, 3.836, 12.038], ["Ir", 0.678, 3.836, 12.038], ["Ir", 6.116, 3.836, 12.038], ["Ir", 8.832, 6.437, 12.497], ["Ir", 3.394, 6.438, 12.497], ["Ir", 6.113, 6.438, 12.497], ["Ir", 8.835, 9.098, 13.162], ["Ir", 6.116, 9.098, 13.162], ["Ir", 3.397, 9.098, 13.162], ["Ir", 7.475, 2.125, 13.751], ["Ir", 4.756, 2.125, 13.751], ["Ir", 2.037, 2.125, 13.751], ["Ir", 7.473, 4.754, 14.198], ["Ir", 4.755, 4.754, 14.198], ["Ir", 2.036, 4.754, 14.198], ["Ir", 7.474, 7.369, 14.696], ["Ir", 4.755, 7.369, 14.696], ["Ir", 2.036, 7.369, 14.696], ["Ir", 3.396, 0.372, 15.292], ["Ir", 6.115, 0.372, 15.291], ["Ir", 0.678, 0.372, 15.292]], "upper_crystal": {"fills_the_heights_above_A": 15.561, "vectors_A": [[-2.7188, 0.0, 0.0], [1.3594, -9.7081, 0.0], [0.0, 2.665, 0.5384]], "atoms_A": [["Ir", 3.396, 0.372, 15.292]]}}, "run_times": ["r²SCAN relaxation of the bulk, in our DFT code (1 atoms): 6 s on 16 vCPUs (AMD EPYC).", "search for the boundary's low forms, on the learned potentials NEP89, PET-MAD-XS and PET-MAD, 3 runs: 1,853 to 1,917 s each on 32 vCPUs (AMD EPYC, Intel Xeon).", "r²SCAN relaxation of a form of the boundary, in our DFT code (168 atoms): 14 s on one H100.", "r²SCAN single points of the grains' perfect crystals, in our DFT code, 2 runs (1 atoms): 9 to 14 s each on one H200.", "r²SCAN relaxation of a form of the boundary, in our DFT code, 4 runs (172 to 173 atoms): 15 to 21 s each on one H200.", "r²SCAN single point of the bicrystal, in our DFT code (168 atoms): 64 s on one H200.", "PBEsol relaxation of the bulk, in our DFT code (1 atoms): 6 s on 16 vCPUs (AMD EPYC).", "PBEsol single point of the bicrystal, in our DFT code (168 atoms): 51 s on one H100.", "PBEsol single points of the grains' perfect crystals, in our DFT code (1 atoms): 15 s on one H200.", "RPBE relaxation of the bulk, in our DFT code (1 atoms): 9 s on 16 vCPUs (AMD EPYC).", "RPBE single point of the bicrystal, in our DFT code (168 atoms): 31 s on one H200.", "RPBE single points of the grains' perfect crystals, in our DFT code (1 atoms): 11 s on one H200.", "r²SCAN transmission in our DFT code (255 atoms): 176 s on one H100.", "PBEsol transmission in our DFT code (255 atoms): 115 s on one H200.", "LAK transmission in our DFT code (255 atoms): 163 s on one H200.", "PBEsol+SOC transmission in our DFT code (255 atoms): 639 s on one H200.", "r²SCAN single point of the bicrystal, in our DFT code (172 atoms): 104 s on one H100.", "r²SCAN transmission in our DFT code (254 atoms): 195 s on one H200."]}